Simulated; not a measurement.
{"formula": "ZnNbF6", "space_group": "P312", "property": "a calculation that gave no result", "of": {"calculation": "magnetocrystalline anisotropy", "settings": {"functional": "r2SCAN", "self-consistent": false}}, "method": {"name": "magnetocrystalline anisotropy, for the crystal as relaxed in r²SCAN", "program": "dft"}, "notes": ["The remaining notes are on the crystal's structure and ground state.", "r²SCAN can choose the wrong magnetic order, or give one to a crystal that really has none."], "caution": "The crystal's structure or ground state is in some doubt; see the notes after the results.", "structure": {"cell": {"a": 4.984, "c": 4.822}, "sites": [["Zn", "1a", 0, 0, 0], ["Nb", "1d", "1/3", "2/3", 0.5], ["F", "6l", 0.027, 0.3389, 0.2513]], "relaxed_in": "r²SCAN", "starting_structure": "a calculated one from the Alexandria database"}, "ground_state": {"method": "r²SCAN", "program": "dft", "energy_above_hull_meV_per_atom": 29, "magnetic_order": "antiferromagnetic", "kind_of_order_is_decided_in_this_method": false}, "notes_on_the_results": {"notes": ["The anisotropy is not settled, since second variation couldn't be solved, and self-consistent runs alone aren't made for an order of so low a symmetry. The finest k-mesh has 45 points, with a smearing of 0.05 eV.", "The remaining notes are on the crystal's structure and ground state.", "The magnetic order is undecided, since the lowest states are too close to rank with confidence.", "The gap depends on the order: in r²SCAN and on the same k-points, another state, with a net moment of 1.0 μB per formula unit, has a gap that is 0.17 eV narrower.", "In its magnetic order, a distortion strains the crystal by up to 3.0% and shifts atoms by up to 0.07 Å, which is averaged out in the structure that is given.", "Without a U, the gap in r²SCAN of a compound with moments on an open d shell can be several times too narrow."]}, "run_times": {"this_calculation": ["r²SCAN single point with force-theorem magnetic anisotropy, stopped by an error (32 atoms, 45 k-points, spin-polarised): 2.5 min on 16 vCPUs (Intel Xeon).", "r²SCAN single point (32 atoms, 45 k-points, spin-polarised): 37 s on 16 vCPUs (AMD EPYC).", "pymatgen, Ewald sums of magnetic dipoles: 2 s on 4 vCPUs (AMD EPYC).", "Together these used 49 vCPU-minutes."]}}